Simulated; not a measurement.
{"formula": "ZnInGaO4", "space_group": "R3m", "property": "point defect", "of": {"defect": "Au on Zn's site"}, "method": {"name": "r²SCAN supercell at one k-point, searched from several starting structures in PBEsol, corrected for its size, and set against HSE06's band edges, with the energies of the states that are stable or nearly so from a larger supercell of 175 atoms", "program": "VASP 6.6.1, with our DFT code for the band edges and the permittivity, and pydefect 0.10.1 for the correction", "known_error": "Twenty-nine levels of Ti to Cu, nearly all in tetrahedral semiconductors, were 0.2 eV from measured ones on average, but both in gaps of over 3.5 eV were 0.8 too high; formation energies were 0.5 eV off for Schottky and Frenkel pairs, nearly all in halides, and a like calculation of neutral oxygen vacancies was 0.8 eV off; those tests had no larger supercell and no 4d or 5d guest."}, "notes": ["Charges from +3 to −1 were calculated, in a supercell of 63 atoms whose images lie 9.9 Å apart. There, at one mean-value k-point, away from Γ, VASP relaxed 24 defect structures with PBEsol, and then, with r²SCAN, the best at each charge that the defect held. A relaxation stops, often at its first step in the second functional, once it is predicted to gain under 4 meV more in the first or 8 meV in the second, and that gain is counted. One that runs out of steps may have up to 50 meV left. The size correction (after Kumagai and Oba) uses a static permittivity of 9.4 to 13.0 by axis.", "Where Au has a partly filled d or f shell, its levels are less sure, since r²SCAN misplaces such a shell.", "O₂ is taken as no richer than at 1000 K and 1 bar, and all else is at 0 K.", "Spin–orbit coupling is left out, though it is strong in the 5d shell of Au, so any level or spin that involves that shell is less sure.", "The remaining notes are on the crystal's structure and ground state.", "The gap of an oxide of Zn, Cd, In or tetravalent Sn in r²SCAN is often half the real one."], "structure": {"cell": {"a": 3.311, "c": 25.764}, "sites": [["Zn", "3a", 0, 0, 0], ["In", "3a", 0, 0, 0.2157], ["Ga", "3a", 0, 0, 0.4316], ["O", "3a", 0, 0, 0.0977], ["O", "3a", 0, 0, 0.3553], ["O", "3a", 0, 0, 0.5074], ["O", "3a", 0, 0, 0.9235]], "relaxed_in": "r²SCAN", "starting_structure": "a calculated one from the Materials Project"}, "values": {"host_band_gap_eV": 3.01, "stable_charges": [2, 1, 0, -1], "transition_levels": [{"charges": "+2/+1", "above_valence_band_eV": 0.69, "below_conduction_band_eV": 2.32}, {"charges": "+1/0", "above_valence_band_eV": 2.04, "below_conduction_band_eV": 0.96}, {"charges": "0/-1", "above_valence_band_eV": 2.43, "below_conduction_band_eV": 0.58}], "formation_energy_with_fermi_level_at_valence_band_top_eV": {"+3": 1.13, "+2": 0.16, "+1": 0.85, "0": 2.89, "-1": 5.32}, "formation_energy_with_fermi_level_in_mid_gap_eV": 2.35, "growth_for_these_energies": {"favours_the_defect": "most", "chemical_potentials_from_elements_at_0_K_eV": {"Au": 0.0, "Zn": -2.17}, "in_equilibrium_with": ["the phases into which the crystal would decompose, in its place", "elemental Au", "O₂ gas at 1000 K and 1 bar", "solid ZnO from the Materials Project"]}, "unpaired_electrons": {"+2": 1, "+1": 0, "0": 1, "-1": 0}, "capture_of_a_carrier": {"charge_before": 0, "captures": "hole", "zero_phonon_line_eV": 2.04, "relaxation_energy_eV": 0.9, "mean_phonon_energy_meV": 51, "huang_rhys_factor": null, "classical_barrier_to_nonradiative_capture_eV": 0.36, "emission_peak_if_radiative_eV": 1.14, "emission_width_at_300_K_eV": 0.58}}, "ground_state": {"method": "r²SCAN", "program": "our DFT code", "energy_above_hull_meV_per_atom": 22, "magnetic_order": "none"}, "notes_on_the_results": {"notes": ["Aligned by the mean electrostatic potential, HSE06's valence-band top lies 0.96 eV below r²SCAN's, and its conduction-band bottom 0.29 eV above r²SCAN's, whose gap is 1.76 eV with the supercell's settings. Unless it is said below, a deep level stays put while those edges move, so its depth changes by that edge's shift.", "With r²SCAN, VASP also relaxed the states that are stable or nearly so in a larger supercell, of 175 atoms whose images lie 12.8 Å apart, and corrected them likewise. That changed their energies by −0.01 eV at +2, −0.06 eV at +1, −0.04 eV at 0 and +0.07 eV at −1. The results include those changes, while the structures, the relaxation that follows a capture and any other state's energy are the first cell's. Counting from the valence-band top, the first cell alone gave (+2/+1) at 0.73 eV; (+1/0) at 2.03 eV; (0/−1) at 2.32 eV. A still larger cell might move (0/−1) by up to as much again, either way.", "At a charge of +1, it has 4 O at 2.02 to 2.06 Å, where Zn had 4 O at 1.99 Å (of which 1 O is now 2.48 Å away), and lies 0.4 Å off the site. At a charge of 0, with one unpaired electron and 51% of the atoms' spin on one Au, it has 5 O at 2.07 to 2.33 Å, where Zn had 4 O at 1.99 Å. At a charge of +2, with one unpaired electron and 62% of the atoms' spin on one O and one Au, it has 5 O at 2.00 to 2.26 Å, where Zn had 4 O at 1.99 Å, and lies 0.3 Å off the site. At a charge of −1, it has 2 O at 1.97 to 2.02 Å, where Zn had 4 O at 1.99 Å (of which 2 O are now 2.68 Å away), and lies 0.8 Å off the site.", "These energies put the crystal 22 meV per atom above its competing phases of other formulas, which is within the functional's error, so it is taken as level with them, which narrows the chemical potentials' range or fixes them.", "At a charge of 0 the defect can capture a hole from the valence-band top, which frees 2.04 eV. The atoms then move, by 6.5 amu^½ Å in mass-weighted distance, and give 0.90 eV to phonons, so the emission peaks at 1.14 eV. Of that relaxation, 0.30 eV is the correction for the cell's size, mostly for the ions' polarisation beyond it. The motion and its forces are only those within the cell. By the forces that set off that motion, the phonons' mean energy is 51 meV, and so the Huang–Rhys factor is 18. That makes the band 0.50 eV wide at half its height in the cold, and 0.58 eV at 300 K. The two states' parabolas cross 0.36 eV up, which is the classical barrier to capture without light. Any error in HSE06's gap passes into these energies. Stiff modes rule the phonons' mean energy, and far softer ones the atoms' motion, so that Huang–Rhys factor can't be trusted. This isn't the light of a transition within Au's own d or f shells, which wasn't calculated. The hole is taken from its band's edge, though by this method it first traps itself in this crystal, by perhaps 0.25 eV, which would lower the zero-phonon line by as much. In our tests in GaN, this method's emission peaks were 0.15 to 0.9 eV too low.", "At a charge of +3, where it isn't stable, the last carriers may be the band's own, which only so small a cell holds near the defect. The size correction reaches 2.1 eV in the first supercell, so the energy at a charge of +3 is less sure. The level (+2/+1) lies inside r²SCAN's own valence band, and would leave the gap if it moved with that edge to HSE06's. Each charge's spin was chosen at a k-point that splits degenerate levels, and in PBEsol unless another came close there, so a higher one may be the true one. Only the nearest neighbours are listed, so longer bonds may be left out. HSE06 often makes so wide a gap too narrow, by a few tenths of an eV or, in the widest, by over 2 eV, so levels may lie further from one edge or both than is given, and one just inside the true gap may be missed. The edges' error also passes into the formation energies of charged states, and of those with a shallow or localised carrier.", "The functionals r²SCAN, HSE06 and DD-RSH-CAM agree that this defect can turn positive (a donor level) or negative (an acceptor level), and that it is stable at a charge of +2, +1, 0 and −1. A level counts here however deep it is, and needn't dope the crystal. Further charges may be stable in DD-RSH-CAM. Of the levels that can be compared, (+2/+1) differs most: r²SCAN, HSE06 and DD-RSH-CAM put it 23%, 12% and 32% of the way up their gaps, and differ by 20% of the gap. These results aren't independent: each hybrid starts from r²SCAN's structures and spins and tries no other charge, and r²SCAN takes HSE06's band edges.", "Across a series of dopants on Zn's site in this crystal, r²SCAN, HSE06 and DD-RSH-CAM mostly agree on the trend of the levels that all three give as values. Among 15 dopants, 74 pairs of those levels have the same charges and lie at least 5% of the gap apart in some functional, and all three put 62 of these pairs in the same order. That leaves out any level that one of them doesn't settle, on which they may agree less. On whether a dopant can turn positive, negative, both or neither anywhere in the gap, they agree for 13 of the 15 whose stable charges all three give."]}, "run_times": {"this_property": ["Our DFT code, r²SCAN single point (7 atoms, 121 k-points): 4 s on 4 vCPUs (AMD EPYC).", "Our DFT code, HSE06 single point with band energies (7 atoms, 121 k-points, bands at 3 k-points): 31 s on 16 vCPUs (AMD EPYC).", "Our DFT code, r²SCAN single point with band energies (7 atoms, 432 k-points, bands at 4 k-points): 5 s on 4 vCPUs (AMD EPYC).", "Our DFT code, r²SCAN DFPT Γ-point phonons, permittivity and Born charges with their ground state (7 atoms, 256 k-points, further k-points of its own for the field's response): 15 s on 16 vCPUs (AMD EPYC).", "pydefect, finite-size charge corrections, 29 runs: 1 to 3 s each on 4 vCPUs, summing to 59 s.", "Its runs, timed or not, include those on the perfect crystal, and any on an element, but not those behind its hull of competing phases."]}}